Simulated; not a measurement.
{"film": "amorphous Ga–Zn oxide (Ga:Zn = 5:1)", "defect": "one added H", "method": "Plane-wave PAW DFT in VASP 6.6.1, with the potentials In_d, Ga_d_GW, Zn, O and H, at 450 eV, in a periodic amorphous cell of about 72 metal atoms, made self-consistent at the one k-point (¼, ¼, ¼). Each run begins with a rough one in PBEsol, which in a charged cell gives a BRMIX warning, as it starts from neutral atoms. Every run is a single point at a structure that r²SCAN relaxed in our DFT code, in a cell that a learned potential had quenched. A defect's structure is a minimum from a search about one site. It needn't be the lowest there, nor its charge the stable one. The cell has one defect for about 100 O, and a uniform background cancels any charge. Its O are matched to the perfect film's by the least movement, which also names any vacant site, and a distance from the defect is from the nearest of that site and its H. r²SCAN and LAK are meta-GGAs, and HSE06 is a screened hybrid. A quadrupole coupling, as NMR sees it, is C_Q = eQV_zz/h, where V_zz is the largest principal value in size of the electric field gradient at the nucleus, with the atoms at rest and no spin. η is that tensor's asymmetry, from 0 to 1, and near 1 the sign of C_Q means little. Q is 2.85783 for ²H, −25.58 for ¹⁷O, 772 for ¹¹⁵In, 107 for ⁷¹Ga and 122 for ⁶⁷Zn, in mb (Pyykkö, Mol. Phys. 116, 1328, 2018), the last good to 8%. The cores are frozen, so their polarisation is left out. The atoms described are any H, any hydroxyl's O, the nearest metal to any H on metal and, where electrons are trapped, the nearby metal or pair of metals whose spheres gain most s electrons in r²SCAN. Beside an H, those must also match the metals that hold the electrons in our DFT code. If that leaves no O or no metal, the most changed one is added, which is that within 4 Å whose 1s level the defect moves most, up or down. In, Ga and Zn count as bonded to O within 2.65, 2.35 and 2.5 Å, and to H within 2.45, 2.2 and 2.25, and H to O within 1.3.", "film's_making": "The film is modelled by 8 cubic, periodic and stoichiometric cells of 174 atoms, with no surface and no hydrogen of their own. A learned potential cooled each from a melt, at 10 K/ps from 1,900 to 700 K, at no pressure. r²SCAN relaxed the cells to zero pressure, though a cube keeps a shear stress of about 1 GPa, and aged them: it put a vacancy (neutral, and +2) or a proton at each O, or a hydride beside each metal atom, relaxed, undid that and relaxed again, and kept any form that was over 0.04 eV lower with no O–O or metal–metal bond. A wider search can still find lower ones. A sputtered or ALD film isn't made so, and its structure may differ.", "known_errors": "Against PySCF's r²SCAN with all electrons in 11 small molecules, the gradients at In, Ga and Zn were on average 10 to 12% too small with the usual potentials, and 2 to 4% with semicore ones, which free the next s and p shells. With either they were about 4% too small at O, and 3% too large at H. In four cells of amorphous InGaZnO₄, semicore potentials raised In's by 10%, Ga's by 9% and Zn's by 4%. No value here is corrected for that. In five defects' cells with the usual potentials, a cutoff of 600 eV or four k-points moved an element's in r²SCAN by under 1% on average. No larger cell was tried, and no second code has repeated a film.", "lab_check": "Against seven measured couplings of Zn, Ga and O in crystalline oxides and hydroxides, r²SCAN's median miss was 20%, which misses our bar of 15%, LAK's 20% and HSE06's 18%. r²SCAN's were 20 to 26% too small at three Ga, 43% at the one Zn, and up to 17% too large at three O. With semicore potentials, which we tried afterwards, its median miss was 18%. We found none at In or H, or in a film.", "series": "Quadrupole couplings: added H atoms in amorphous Ga–Zn oxide (Ga:Zn = 5:1)", "cell": {"name": "cell 5, site 145", "atoms_with_no_defect": "Ga60 Zn12 O102", "side_Å": 12.83, "film's_density_g/cm³": 5.2}, "charge": "−1", "hydrogen_is": "a hydroxyl", "atoms_within_4_Å_of_the_defect_or_described_below,_by_their_numbers_in_this_cell,_xyz_in_Å": "H 174: 0.00 0.00 0.00; O 145: 0.74 0.59 -0.23; O 149: -0.52 -1.32 1.87; Ga 54: 2.38 -0.46 0.28; Ga 37: 0.73 2.26 0.89; O 155: -1.68 -1.85 -0.71; Ga 22: -1.56 0.27 2.10; O 168: -0.29 1.55 2.22; O 75: -2.81 0.36 0.79; O 161: 1.94 -2.25 0.19; O 134: 0.98 -1.65 -2.34; O 86: 2.14 -0.16 2.13; Ga 44: -0.55 2.29 -2.03; O 125: -0.05 3.14 -0.50; Ga 5: -1.46 -2.68 0.99; Ga 28: -0.81 -2.16 -2.30; Ga 11: 0.91 -1.24 3.07; O 78: 0.30 1.29 -3.39; Ga 18: -3.50 -1.17 -0.21; Ga 19: 1.45 -0.22 -3.46; O 108: -1.53 -0.79 -3.40; O 113: -2.31 1.88 -2.40; Ga 15: 3.61 0.90 -1.28; Ga 6: 2.13 -3.01 -1.48", "about_this_form": ["Its H is bonded as at charge +1, and metals nearby trap the two further electrons. Except in Ga-rich films with no In, such forms nearly always lie over their site's form at +1 in HSE06, even with the Fermi level at the conduction edge.", "The film doesn't go back once this defect is undone, so its changes include a lasting rearrangement."], "nuclei": [{"nucleus": "²H of atom 174", "is": "a hydroxyl's H", "neighbours_(and_how_many_O_each_metal_has)": "nearest O at 0.970 and 2.35 Å; its O has Ga at 2.01 Å (4 O), Ga at 2.01 Å (3 O)", "C_Q_MHz": {"r²SCAN": 0.289, "LAK": 0.29, "HSE06": 0.291}, "η": {"r²SCAN": 0.04, "LAK": 0.04, "HSE06": 0.04}}, {"nucleus": "¹⁷O of atom 145", "is": "a hydroxyl's O", "neighbours_(and_how_many_O_each_metal_has)": "Ga at 2.01 Å (4 O), Ga at 2.01 Å (3 O); H at 0.970 Å", "from_the_defect_Å": 0.97, "in_the_perfect_film": "Ga at 1.84 Å (4 O), Ga at 1.98 Å (5 O), Ga at 2.00 Å (5 O)", "moved_from_there_Å": 0.5, "in_the_perfect_film_in_r²SCAN": {"C_Q_MHz": 5.53, "η": 0.76}, "C_Q_MHz": {"r²SCAN": -6.76, "LAK": -7.0, "HSE06": -6.77}, "η": {"r²SCAN": 0.43, "LAK": 0.37, "HSE06": 0.44}}, {"nucleus": "⁷¹Ga of atom 54", "is": "a metal with a share of the trapped electrons", "neighbours": "O at 1.85, 1.89 and 2.01 Å; nearest metal Ga at 2.41 Å", "from_the_defect_Å": 2.44, "in_the_perfect_film": "O at 1.84, 1.85, 1.91 and 2.02 Å; nearest metal Ga at 2.73 Å", "moved_from_there_Å": 1.13, "s_electrons_gained_in_r²SCAN": 0.15, "in_the_perfect_film_in_r²SCAN": {"C_Q_MHz": -30.2, "η": 0.42}, "C_Q_MHz": {"r²SCAN": -32.2, "LAK": -33.8, "HSE06": -33.6}, "η": {"r²SCAN": 0.79, "LAK": 0.77, "HSE06": 0.79}}, {"nucleus": "⁷¹Ga of atom 15", "is": "a metal with a share of the trapped electrons", "neighbours": "O at 1.86, 1.87 and 1.94 Å; nearest metal Ga at 2.41 Å", "from_the_defect_Å": 3.94, "in_the_perfect_film": "O at 1.81, 1.83, 1.83 and 1.87 Å; nearest metal Zn at 3.03 Å", "moved_from_there_Å": 0.3, "s_electrons_gained_in_r²SCAN": 0.09, "in_the_perfect_film_in_r²SCAN": {"C_Q_MHz": -7.0, "η": 0.9}, "C_Q_MHz": {"r²SCAN": -18.1, "LAK": -19.4, "HSE06": -19.0}, "η": {"r²SCAN": 0.33, "LAK": 0.3, "HSE06": 0.32}}], "other_atoms_within_4_Å": {"columns": "the atom (and its neighbours), its distance from the defect in Å, C_Q in MHz in the perfect film in r²SCAN, the same here in r²SCAN, LAK and HSE06, and η here in r²SCAN", "rows": ["O 149 (Ga3) 2.35 4.43 5.85 5.53 6.00 0.39", "Ga 37 (4 O, was 5 O) 2.54 22.4 25.0 25.5 25.7 0.43", "O 155 (Ga3) 2.60 5.76 5.44 5.06 5.64 0.58", "Ga 22 (4 O) 2.63 18.5 18.3 18.4 18.9 0.36", "O 168 (Ga2Zn) 2.72 -5.31 -5.30 -5.03 -5.47 0.87", "O 75 (Ga3) 2.94 5.01 4.77 4.48 4.92 0.37", "O 161 (Ga2Zn) 2.98 5.09 4.85 4.52 5.04 0.45", "O 134 (Ga3) 3.02 3.35 5.80 5.44 5.99 0.20", "O 86 (Ga3) 3.03 5.52 4.50 4.21 4.63 0.45", "Ga 44 (4 O, was 5 O) 3.11 -20.2 22.9 23.0 23.7 0.96", "O 125 (Ga3, was Ga3Zn) 3.18 2.11 4.50 4.22 4.68 0.76", "Ga 5 (4 O) 3.20 -22.4 -22.7 -22.7 -23.8 0.41", "Ga 28 (4 O) 3.26 18.1 19.9 20.1 20.5 0.48", "Ga 11 (4 O) 3.44 17.5 -10.5 -10.5 -11.0 0.79", "O 78 (Ga3) 3.64 6.30 7.05 6.72 7.21 0.18", "Ga 18 (6 O) 3.69 17.7 19.9 20.0 20.2 0.29", "Ga 19 (4 O) 3.76 12.6 -17.4 -17.4 -18.2 0.86", "O 108 (Ga3) 3.81 6.23 6.19 5.87 6.33 0.41", "O 113 (Ga2Zn) 3.83 5.48 5.77 5.43 5.94 0.51", "Ga 6 (5 O) 3.97 -16.8 11.6 11.8 12.2 0.65"]}, "run_times": ["r²SCAN ground state, with core levels and field gradients, in VASP, 2 runs (174 to 175 atoms): 496 to 543 s each on 16 vCPUs (Intel Xeon).", "LAK ground state, with core levels and field gradients, in VASP (175 atoms): 825 s on 16 vCPUs (Intel Xeon).", "HSE06 ground state, with core levels and field gradients, in VASP (175 atoms): 3,391 s on 16 vCPUs (AMD EPYC)."]}